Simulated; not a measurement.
{"formula": "Ti2PdSi2", "space_group": "P4/mbm", "property": "orbital make-up of the electronic states", "method": {"name": "r²SCAN, with Löwdin's projections of the states", "program": "our DFT code", "known_error": "In our tests on 61 crystals, our DFT code and VASP agreed within 0.05 eV on a centre and 1 point on a share nine times in ten, but another choice of orbitals often changes a share by 10 to 60% of itself, and typically moves a centre by 0.1 eV, or by 0.3 for an early metal's d and 0.7 for a metal's p."}, "notes": ["Our DFT code projects the states on free atoms' orbitals, made orthogonal by Löwdin's method, and our own script averages over energy, so counts and shares are approximate.", "A shell's centre is the mean energy of the middle 80% of its filled states, over all its element's atoms, and its marks are the means around their 10% and 90% points. Its count includes its share of the bonds, so a formally empty shell has one too.", "Energies are from the Fermi level, and states are counted down to −12 eV, or −17 for Ti 3d and Si 3p. A shell may have gaps between its marks, so its centre is a mean and needn't be a level. Weight in a distant band can pull a mark far out, and the centre too.", "Densities of states are of both spins, and are converged to about 5%, except beside narrow peaks and in dips. Those at the Fermi level are averaged over about 0.1 eV, so beside a steep edge they take in its tail.", "The rest of the states lies in shells that aren't named, such as most elements' outer s, or in no orbital, as between the atoms. Most metals' empty p shells aren't projected on, so their neighbours' counts and shares take in part of that weight."], "structure": {"cell": {"a": 6.237, "c": 3.783}, "sites": [["Ti", "4g", 0.1688, 0.6688, 0], ["Pd", "2b", 0, 0, 0.5], ["Si", "4h", 0.3683, 0.8683, 0.5]], "relaxed_in": "r²SCAN", "starting_structure": "a calculated one from the Alexandria database"}, "values": {"filled_shells": {"Ti 3d": {"electrons_per_atom": 3.0, "centre_eV": -2.07, "lower_mark_eV": -5.7, "upper_mark_eV": -0.4}, "Pd 4d": {"electrons_per_atom": 9.2, "centre_eV": -4.3, "lower_mark_eV": -6.1, "upper_mark_eV": -2.3}, "Si 3p": {"electrons_per_atom": 3.0, "centre_eV": -4.04, "lower_mark_eV": -7.5, "upper_mark_eV": -1.6}}, "states_at_the_fermi_level_per_eV_per_atom": 0.49, "mean_states_per_eV_per_atom_in_ranges_from_the_fermi_level": {"−1.5 to 0 eV": 0.57, "−0.3 to 0 eV": 0.32, "0 to 0.3 eV": 0.65, "0 to 1.5 eV": 0.88}, "shares_at_the_fermi_level_percent": {"Ti 3d": 79, "Pd 4d": 9, "Si 3p": 7, "the rest": 6}, "states_at_the_fermi_level_per_eV_per_atom_of_its_element": {"Ti 3d": 0.96, "Pd 4d": 0.21, "Si 3p": 0.082}}, "ground_state": {"method": "r²SCAN", "program": "our DFT code", "energy_above_hull_meV_per_atom": 33, "magnetic_order": "none"}, "notes_on_the_results": {"notes": ["Within 1.5 eV of the Fermi level the density of states, per eV and atom and averaged over about 0.1 eV, is highest (1.36) at +1.40 eV. Within 1.5 eV of the Fermi level it is lowest (0.30) at −0.15 eV."]}, "run_times": {"this_property": ["Our DFT code, r²SCAN single point with density of states (10 atoms, 324 k-points, 2,057-point k-mesh for the density of states): 13 s on 16 vCPUs (AMD EPYC)."]}}